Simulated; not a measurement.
{"formula": "Ca4ZnAl", "space_group": "P4/mmm", "property": "plasma frequency and Fermi velocity", "method": {"name": "r²SCAN", "program": "The DFT code and BoltzTraP2 26.3.1", "known_error": "In our tests on 28 metals, its plasma frequencies missed the measured ones by 13% in the median and were mostly too high, most of all in the magnets Fe and FeSn, at 1.7 and 2.6 times the measured."}, "notes": ["BoltzTraP2 interpolated the bands from 728 irreducible k-points. The sums over the Fermi surface are at 300 K, without spin–orbit coupling. The plasma frequency is Drude's, unscreened. All electrons are taken to have one mean free path λ, which isn't calculated. Correlations that make electrons heavier are left out.", "These are the figures of the magnetic order that is given, and can change much with that order."], "caution": "The crystal's structure or ground state is in some doubt; see the notes after the results.", "values": {"plasma_frequency_eV": 4.03, "rms_fermi_velocity_1e5_m_per_s": 5.04, "resistivity_times_mean_free_path_1e-16_ohm_m2": 17.0, "lowest_plasma_frequency_eV": 3.99, "highest_plasma_frequency_eV": 4.05, "resistivity_times_mean_free_path_along_best_axis_1e-16_ohm_m2": 16.8, "resistivity_times_mean_free_path_along_worst_axis_1e-16_ohm_m2": 17.0, "spin_polarisation_of_current_percent": -1}, "structure": {"cell": {"a": 3.7, "c": 13.479}, "sites": [["Ca", "2g", 0, 0, 0.3611], ["Ca", "2h", 0.5, 0.5, 0.1316], ["Zn", "1a", 0, 0, 0], ["Al", "1d", 0.5, 0.5, 0.5]], "relaxed_in": "r²SCAN", "starting_structure": "a calculated one from the Alexandria database"}, "ground_state": {"method": "r²SCAN", "program": "dft", "energy_above_hull_meV_per_atom": 33, "magnetic_order": "ferromagnetic", "kind_of_order_is_decided_in_this_method": false}, "notes_on_the_results": {"notes": ["The plasma frequency is 4.05 eV in the ab plane and 3.99 along c, with a root mean square of 4.03.", "The resistivity times λ is 17.0 × 10⁻¹⁶ Ω m² in the ab plane and 16.8 along c, with a harmonic mean of 17.0.", "The mean plasma frequency is 2.83 eV for the majority spin and 2.87 eV for the minority spin, which add in squares. In these sums the two spins have 0.36 and 0.39 states per eV and atom, with root-mean-square velocities of 5.10 and 4.99 × 10⁵ m/s. With one relaxation time, the current's spin polarisation is 1%, in favour of the minority spin.", "The remaining notes are on the crystal's structure and ground state.", "The magnetic order is undecided, since the lowest states are too close to rank with confidence. DFT often gives a metal weak moments that the real one lacks, so this one's may not be real."]}, "run_times": {"this_property": ["r²SCAN single point with band energies, 7 runs (6 atoms, 484 k-points, spin-polarised): from 14 s (bands at 56 k-points) to 23 s (bands at 320 k-points) on 16 vCPUs (AMD EPYC), summing to 2.1 min.", "BoltzTraP2, band interpolation and Boltzmann transport, 4 runs (6 atoms, 10 bands): from 11 s (300 irreducible k-points) to 14 s (728 irreducible k-points) on 4 vCPUs (AMD EPYC), summing to 51 s.", "Together these used 37 vCPU-minutes."]}}